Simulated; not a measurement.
{"formula": "YCrIrO6", "space_group": "P-31c", "property": "altermagnetism and spin splitting", "method": {"name": "r²SCAN+U (U = 1 eV on Cr)", "program": "dft", "known_error": "Its classing of a given order agreed with a second analysis for all 137 antiferromagnets in our tests, so it is as sure as the calculated order and structure."}, "notes": ["These values belong to the calculated collinear order, which may well not be the real one, and another order would have others.", "The values leave out spin–orbit coupling.", "The remaining notes are on the crystal's structure and ground state.", "The magnetic orders were compared without spin–orbit coupling, which is strong on Ir, and can change which is lowest.", "r²SCAN+U can choose the wrong magnetic order, or give one to a crystal that really has none."], "caution": "The crystal's structure or ground state is in some doubt; see the notes after the results.", "values": {"is_altermagnet": false, "largest_spin_moment_within_a_sphere_μB": 2.23}, "structure": {"cell": {"a": 5.083, "c": 9.688}, "sites": [["Y", "2b", 0, 0, 0], ["Cr", "2c", "1/3", "2/3", 0.25], ["Ir", "2d", "2/3", "1/3", 0.25], ["O", "12i", 0.0027, 0.3631, 0.6405]], "relaxed_in": "r²SCAN+U (U = 1 eV on Cr)", "starting_structure": "a calculated one from the Open Quantum Materials Database"}, "ground_state": {"method": "r²SCAN+U", "program": "dft", "energy_above_hull_meV_per_atom": 46, "magnetic_order": "antiferromagnetic"}, "notes_on_the_results": {"notes": ["In the calculated order, spins are opposed in all of the Cr–Ir pairs at 2.93 Å. The real crystal's pattern can be another.", "It isn't an altermagnet, since an inversion takes one spin's atoms to the other's, which makes the two spins' bands the same at every k-point. None of the orders that were searched is one.", "The remaining notes are on the crystal's structure and ground state.", "The crystal has moments on Ir, which has no U, and in our tests on such compounds the gap in r²SCAN+U was typically a third of HSE06's."]}}